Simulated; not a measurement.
{"formula": "BaMg2Al", "space_group": "Cmcm", "property": "orbital make-up of the electronic states", "method": {"name": "r²SCAN, with Löwdin's projections of the states", "program": "our DFT code", "known_error": "In our tests on 61 crystals, our DFT code and VASP agreed within 0.05 eV on a centre and 1 point on a share nine times in ten, but another choice of orbitals often changes a share by 10 to 60% of itself, and typically moves a centre by 0.1 eV, or by 0.3 for an early metal's d and 0.7 for a metal's p."}, "notes": ["Our DFT code projects the states on free atoms' orbitals, made orthogonal by Löwdin's method, and our own script averages over energy, so counts and shares are approximate.", "A shell's centre is the mean energy of the middle 80% of its filled states, over all its element's atoms, and its marks are the means around their 10% and 90% points. Its count includes its share of the bonds, so a formally empty shell has one too.", "Energies are from the Fermi level, and states are counted down to −17 eV. A shell may have gaps between its marks, so its centre is a mean and needn't be a level. Weight in a distant band can pull a mark far out, and the centre too.", "Densities of states are of both spins, and are converged to about 5%, except beside narrow peaks and in dips. Those at the Fermi level are averaged over about 0.1 eV, so beside a steep edge they take in its tail.", "The rest of the states lies in shells that aren't named, such as most elements' outer s, or in no orbital, as between the atoms. Most metals' empty p shells aren't projected on, so their neighbours' counts and shares take in part of that weight.", "The empty d shell of Ba is projected on for the shares, and not for the counts.", "The d shell of Ba is wide enough to take in part of the neighbours' states, so its weight at the Fermi level can be too high.", "These states are calculated without spin–orbit coupling, which would split Ba 5p."], "structure": {"cell": {"a": 4.752, "b": 12.696, "c": 8.125}, "sites": [["Ba", "4c", 0, 0.0567, 0.25], ["Mg", "8f", 0, 0.3334, 0.0614], ["Al", "4c", 0, 0.7773, 0.25]], "relaxed_in": "r²SCAN", "starting_structure": "a calculated one from the Alexandria database"}, "values": {"filled_shells": {"Ba 5p": {"electrons_per_atom": 6.0, "centre_eV": -13.93, "lower_mark_eV": -14.1, "upper_mark_eV": -13.8}, "Al 3p": {"electrons_per_atom": 3.7, "centre_eV": -1.53, "lower_mark_eV": -3.6, "upper_mark_eV": -0.3}}, "states_at_the_fermi_level_per_eV_per_atom": 0.6, "mean_states_per_eV_per_atom_in_ranges_from_the_fermi_level": {"−1.5 to 0 eV": 0.63, "−0.3 to 0 eV": 0.75, "0 to 0.3 eV": 0.46, "0 to 1.5 eV": 0.51}, "shares_at_the_fermi_level_percent": {"Ba 5d": 40, "Al 3p": 35, "the rest": 24}, "states_at_the_fermi_level_per_eV_per_atom_of_its_element": {"Ba 5d": 0.96, "Al 3p": 0.85}}, "ground_state": {"method": "r²SCAN", "program": "our DFT code", "energy_above_hull_meV_per_atom": 44, "magnetic_order": "none"}, "notes_on_the_results": {"notes": ["Within 1.5 eV of the Fermi level the density of states, per eV and atom and averaged over about 0.1 eV, is highest (0.92) at +1.35 eV. Within 1.5 eV of the Fermi level it is lowest (0.27) at +0.50 eV."]}, "run_times": {"this_property": ["Our DFT code, r²SCAN single point with density of states, 2 runs (8 atoms, 320 k-points, 1,800-point k-mesh for the density of states): 23 to 24 s each on 16 vCPUs (AMD EPYC).", "Of these, the runs added for the analysis of the shells (methods run: r²SCAN) used 6.1 vCPU-minutes.", "Of these, the runs added for the analysis of the Fermi level (methods run: r²SCAN) used 6.4 vCPU-minutes.", "A calculation may also rest on runs that weren't added for it."]}}